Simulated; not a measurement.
{"formula": "K2LiAlCl6", "space_group": "Fm-3m", "property": "refractive index and optical absorption", "method": {"name": "r²SCAN by independent particles, moved to HSE06's gap, without excitons, local fields, phonons or spin–orbit coupling", "program": "dft", "known_error": "In our tests on 54 crystals with direct gaps over 1.2 eV, it missed the refractive index measured below the gap by 3% on average, while Abbe numbers were about a quarter too high, and absorption near the edge was often only half the measured."}, "notes": ["The onsets rest on HSE06's gap, which is too narrow in such halides, and leave out excitons, which lower a real edge and so take back part of that error. In our tests on five, that gap lay from 1.5 eV under the measured edge of absorption to 0.3 above it.", "The remaining notes are on the crystal's structure and ground state.", "The gap of a halide in r²SCAN is typically 25 to 35% too narrow, by our tests."], "structure": {"cell": {"a": 9.75}, "sites": [["K", "8c", 0.25, 0.25, 0.25], ["Li", "4a", 0, 0, 0], ["Al", "4b", 0.5, 0.5, 0.5], ["Cl", "24e", 0.2613, 0, 0]], "relaxed_in": "r²SCAN", "starting_structure": "a calculated one from the Alexandria database"}, "values": {"refractive_index_at_long_wavelengths": 1.69, "electronic_permittivity": 2.84, "refractive_index_at_589_nm": 1.71, "abbe_number": 51, "onset_of_direct_absorption_at_1_per_μm_eV": 6.11, "onset_above_band_gap_eV": 0.58, "onset_of_direct_absorption_at_10_per_μm_eV": 6.9, "direct_absorption_at_589_nm_per_μm": 0, "efficiency_of_an_ideal_solar_cell_0.5_μm_thick_by_direct_absorption_percent": 0.0}, "ground_state": {"method": "r²SCAN", "program": "dft", "energy_above_hull_meV_per_atom": 36, "magnetic_order": "none"}, "notes_on_the_results": {"notes": ["Every transition is moved up by 0.67 eV, which makes the least direct gap 5.53 eV, as in HSE06. That is also its band gap.", "The transition across r²SCAN's least direct gap, at Γ, is forbidden or nearly so: its Kane energy 2|p|²/m is under 0.01 eV. The first transition at that point whose mean Kane energy is 1 eV or more lies 0.56 eV higher.", "Direct absorption that is under 1 per μm, but can still matter in a thick piece, begins at the least direct gap of 5.53 eV.", "Up to 13 eV, the mean ε₂, smoothed by 0.1 eV, has peaks of 0.58 at 7.0 eV and 7.0 at 9.9 eV."]}, "run_times": {"this_property": ["HSE06 single point with band energies (10 atoms, 3×3×3 k-mesh, bands at 3 k-points): 13 s on 16 vCPUs (Intel Xeon).", "r²SCAN single point with independent-particle optics (10 atoms, 4×4×4 k-mesh, 77 bands, k·p interpolation between the k-points): 30 s on 4 vCPUs (Intel Xeon).", "r²SCAN single point with independent-particle optics (10 atoms, 4×4×4 k-mesh, 1 k-point for the optics, 26 empty bands): 8 s on 4 vCPUs (Intel Xeon).", "Together these used 6.0 vCPU-minutes."]}}